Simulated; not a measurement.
{"formula": "C10H12Cl2CuO6", "space_group": "C2/c", "property": "Bader charges", "method": {"name": "r²SCAN+rVV10, with Bader's analysis of the density", "program": "our DFT code", "known_error": "In our tests on over 100 crystals, our DFT code's and VASP's mean charges of an element differed by 0.01 e in the median, and by about 0.3 e at most, in perchlorates, where our DFT code's match a calculation with all the electrons."}, "notes": ["Sites are numbered by element in the order of the structure's list, and are given only where an element's atoms differ by 0.05 e or more.", "A Bader charge is not an oxidation state: in a salt it's usually smaller, and in an alloy it also counts how the atoms share the space.", "Our own script averages the atoms' charges, and gives any maximum of the density on a bond between two like atoms of a non-metal or metalloid to those atoms.", "The remaining notes are on the crystal's structure and ground state.", "r²SCAN binds monovalent Cu in oxides too weakly against divalent Cu and the metal, by about 0.1 eV for each Cu atom in our test against measurement. So it makes Cu₂O unstable against CuO and Cu, though the real one is stable. r²SCAN binds monovalent Cu in halides too weakly against divalent Cu and the metal, by 0.3 to 0.5 eV for each Cu atom in our tests against measurement. So it makes the real CuCl, CuBr and CuI unstable, and halides with less Cu too stable.", "Without a U, the gap in r²SCAN+rVV10 of a compound with moments on an open d shell can be several times too narrow.", "r²SCAN+rVV10 can choose the wrong magnetic order, or give one to a crystal that really has none."], "values": {"mean_charges_e": {"Cu": 1.31, "H": 0.12, "C": 0.46, "O": -1.16, "Cl": -0.21}, "charges_of_unlike_sites_e": {"H1": 0.61, "H2": 0.02, "H3": 0.02, "H4": 0.02, "H5": 0.04, "H6": 0.01, "C1": 0.84, "C2": 0.88, "C3": 0.11, "C4": 0.5, "C5": -0.03}, "mean_basin_volumes_Å3": {"Cu": 9.1, "H": 6.0, "C": 8.2, "O": 14.7, "Cl": 27.4}}, "structure": {"cell": {"a": 17.075, "b": 7.626, "c": 9.987, "beta": 108.81}, "sites": [["Cu", "4e", 0, 0.057, 0.25], ["H", "8f", 0.098, 0.0835, 0.0753], ["H", "8f", 0.129, 0.2166, 0.6567], ["H", "8f", 0.1948, 0.113, 0.8109], ["H", "8f", 0.2026, 0.0772, 0.5094], ["H", "8f", 0.2258, 0.3072, 0.3506], ["H", "8f", 0.2672, 0.0392, 0.1576], ["C", "8f", 0.0303, 0.2861, 0.8244], ["C", "8f", 0.0305, 0.3972, 0.3246], ["C", "8f", 0.0603, 0.4439, 0.8913], ["C", "8f", 0.1668, 0.0998, 0.6964], ["C", "8f", 0.2316, 0.0814, 0.6241], ["O", "8f", 0.0502, 0.1358, 0.8794], ["O", "8f", 0.05, 0.2483, 0.3799], ["O", "8f", 0.115, 0.0524, 0.1752], ["Cl", "8f", 0.1307, 0.4424, 0.0589]], "relaxed_in": "r²SCAN+rVV10", "starting_structure": "a measured one from the Crystallography Open Database"}, "ground_state": {"method": "r²SCAN+rVV10", "program": "our DFT code", "energy_above_hull_meV_per_atom": 262, "magnetic_order": "antiferromagnetic"}, "notes_on_the_results": {"notes": ["The remaining notes are on the crystal's structure and ground state.", "Its volume ends 8% smaller than in the measured structure from which it began. The calculation leaves out thermal and zero-point expansion."]}, "run_times": {"this_property": ["Our DFT code, r²SCAN+rVV10 single point with Bader charges (124 atoms, 50 k-points, spin-polarised): 6.6 min on 16 vCPUs (AMD EPYC)."]}}